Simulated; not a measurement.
{"formula": "Ba7Bi3N2", "space_group": "Cmmm", "property": "orbital make-up of the electronic states", "method": {"name": "r²SCAN+rVV10, with Löwdin's projections of the states", "program": "our DFT code", "known_error": "In our tests on 61 crystals, our DFT code and VASP agreed within 0.05 eV on a centre and 1 point on a share nine times in ten, but another choice of orbitals often changes a share by 10 to 60% of itself, and typically moves a centre by 0.1 eV, or by 0.3 for an early metal's d and 0.7 for a metal's p."}, "notes": ["Our DFT code projects the states on free atoms' orbitals, made orthogonal by Löwdin's method, and our own script averages over energy, so counts and shares are approximate.", "A shell's centre is the mean energy of the middle 80% of its filled states, over all its element's atoms, and its marks are the means around their 10% and 90% points. Its count includes its share of the bonds, so a formally empty shell has one too.", "What a shell has below the lowest energy that is counted, as in the 2s bands of N, O and F, is left out, so its count can be short.", "Energies are from the Fermi level, and states are counted down to −12 eV, or −17 for Ba 5p and Bi 6s. A shell may have gaps between its marks, so its centre is a mean and needn't be a level. Weight in a distant band can pull a mark far out, and the centre too.", "Densities of states are of both spins, and are converged to about 5%, except beside narrow peaks and in dips. Those at the Fermi level are averaged over about 0.1 eV, so beside a steep edge they take in its tail.", "The rest of the states lies in shells that aren't named, such as most elements' outer s, or in no orbital, as between the atoms. Most metals' empty p shells aren't projected on, so their neighbours' counts and shares take in part of that weight.", "The empty d shell of Ba is projected on for the shares, and not for the counts.", "The d shell of Ba is wide enough to take in part of the neighbours' states, so its weight at the Fermi level can be too high.", "These states are calculated without spin–orbit coupling, which would split Ba 5p and Bi 6p.", "The remaining notes are on the crystal's structure and ground state.", "r²SCAN+rVV10 can give a metal moments that are too large, or that the real one lacks, and can choose the wrong order."], "caution": "The crystal's structure or ground state is in some doubt; see the notes after the results.", "structure": {"cell": {"a": 5.639, "b": 28.334, "c": 5.165}, "sites": [["Ba", "2a", 0, 0, 0], ["Ba", "4i", 0, 0.2027, 0], ["Ba", "4i", 0, 0.3999, 0], ["Ba", "4j", 0, 0.1007, 0.5], ["Bi", "2c", 0.5, 0, 0.5], ["Bi", "4j", 0, 0.3122, 0.5], ["N", "4i", 0, 0.1013, 0]], "relaxed_in": "r²SCAN+rVV10", "starting_structure": "a calculated one from the Alexandria database"}, "values": {"filled_shells": {"Ba 5p": {"electrons_per_atom": 6.0, "centre_eV": -13.4, "lower_mark_eV": -14.1, "upper_mark_eV": -12.4}, "Bi 6s": {"electrons_per_atom": 1.8, "centre_eV": -9.5, "lower_mark_eV": -9.9, "upper_mark_eV": -9.3}, "Bi 6p": {"electrons_per_atom": 4.7, "centre_eV": -1.03, "lower_mark_eV": -1.8, "upper_mark_eV": -0.3}, "N 2p": {"electrons_per_atom": 4.6, "centre_eV": -1.46, "lower_mark_eV": -2.3, "upper_mark_eV": -0.7}}, "states_at_the_fermi_level_per_eV_per_atom": 0.34, "mean_states_per_eV_per_atom_in_ranges_from_the_fermi_level": {"−1.5 to 0 eV": 1.07, "−0.3 to 0 eV": 0.58, "0 to 0.3 eV": 0.12, "0 to 1.5 eV": 0.13}, "shares_at_the_fermi_level_percent": {"Bi 6p": 64, "Ba 5d": 21, "N 2p": 7, "Bi 6s": 1, "the rest": 7}, "states_at_the_fermi_level_per_eV_per_atom_of_its_element": {"Ba 5d": 0.13, "Bi 6s": 0.02, "Bi 6p": 0.87, "N 2p": 0.14}}, "ground_state": {"method": "r²SCAN+rVV10", "program": "our DFT code", "energy_above_hull_meV_per_atom": 98, "magnetic_order": "antiferromagnetic", "kind_of_order_is_decided_in_this_method": false}, "notes_on_the_results": {"notes": ["Within 1.5 eV of the Fermi level the density of states, per eV and atom and averaged over about 0.1 eV, is highest (1.66) at −1.10 eV. It stays above half of that from −2.12 to −0.58 eV, which reaches beyond those 1.5 eV. Within 1.5 eV of the Fermi level it is lowest (0.051) at +1.00 eV.", "The remaining notes are on the crystal's structure and ground state.", "The magnetic order is undecided, since the lowest states are too close to rank with confidence."]}, "run_times": {"this_property": ["Our DFT code, r²SCAN+rVV10 single point with density of states, 2 runs (24 atoms, 84 k-points, 390-point k-mesh for the density of states, spin-polarised): 7.2 min each on 16 vCPUs (AMD EPYC).", "Of these, the runs added for the analysis of the shells (methods run: r²SCAN+rVV10) used 1.9 vCPU-hours.", "Of these, the runs added for the analysis of the Fermi level (methods run: r²SCAN+rVV10) used 1.9 vCPU-hours.", "A calculation may also rest on runs that weren't added for it."]}}